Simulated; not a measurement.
{"material": "amorphous As₂₀Ge₂₀Se₃₃Te₂₇", "nominal_atomic_percent": {"As": 20.0, "Ge": 20.0, "Se": 33.0, "Te": 27.0}, "how_its_cells_were_made": "A learned potential (a NEP) cooled 6 melts of about 100 atoms (starting temperature 1200 K) at 0.7 K/ps, under 0.3 GPa, and another, PET-MAD, annealed them. VASP, in r²SCAN+rVV10 without spin, then relaxed each glass's atoms and volume at 0 K. The melts were cooled under a load, which was chosen to bring six trial glasses near their measured densities. So fast a quench leaves more disorder than a real glass has, and the composition may really crystallise or unmix.", "cell": "Number 4 of 6. One cell's values scatter about the glass's.", "atoms_in_the_cell": {"As": 20, "Ge": 20, "Se": 33, "Te": 27}, "structure": {"method": "A learned potential's quench, last relaxed in r²SCAN+rVV10 by our DFT code.", "cubic_cell_side_angstrom": 14.649, "positions_angstrom": {"As": [[10.97, 8.23, 9.56], [8.57, 8.41, 10.28], [13.28, 13.0, 6.67], [0.98, 12.85, 7.16], [0.94, 4.07, 5.19], [7.3, 2.98, 7.12], [3.5, 13.7, 13.16], [4.28, 8.6, 2.68], [8.13, 0.92, 4.16], [5.66, 12.45, 13.36], [9.97, 6.73, 0.88], [4.94, 9.98, 0.74], [1.67, 1.35, 1.2], [2.62, 7.22, 7.31], [12.41, 5.09, 8.41], [10.96, 8.24, 13.69], [5.97, 5.6, 10.31], [9.29, 1.8, 6.21], [4.06, 2.19, 10.84], [0.12, 10.75, 9.87]], "Ge": [[11.89, 3.22, 10.19], [8.96, 10.57, 11.44], [4.35, 3.7, 12.8], [6.91, 1.46, 13.83], [7.95, 11.39, 5.62], [6.17, 13.24, 11.08], [0.08, 1.94, 7.79], [6.2, 14.62, 5.37], [0.35, 13.16, 3.26], [14.31, 3.35, 13.18], [12.75, 12.21, 3.2], [9.48, 13.55, 4.28], [5.98, 8.39, 5.92], [2.8, 13.8, 0.87], [12.26, 3.84, 6.24], [12.29, 9.19, 2.65], [12.38, 11.33, 9.58], [4.72, 4.91, 5.19], [2.57, 11.47, 12.62], [13.53, 6.3, 0.65]], "Se": [[11.62, 5.04, 1.2], [7.99, 9.32, 6.8], [8.64, 11.54, 3.33], [6.46, 8.64, 3.59], [11.39, 9.96, 7.92], [12.95, 1.53, 6.29], [1.02, 12.25, 1.19], [14.24, 7.8, 2.36], [0.56, 4.61, 0.42], [13.25, 7.54, 13.32], [5.75, 12.27, 5.66], [12.15, 4.06, 12.46], [4.05, 7.11, 11.02], [1.9, 0.53, 7.49], [1.76, 12.26, 4.96], [12.22, 11.05, 1.17], [10.14, 3.8, 5.14], [0.36, 0.9, 3.16], [9.58, 12.81, 6.56], [3.87, 2.93, 6.03], [4.55, 3.89, 9.29], [13.48, 5.18, 4.68], [6.01, 6.18, 6.82], [13.96, 1.82, 10.08], [10.22, 8.08, 2.85], [12.4, 13.56, 8.82], [0.87, 4.19, 7.61], [8.21, 12.42, 10.14], [11.32, 10.87, 11.73], [6.42, 4.82, 12.52], [10.12, 1.57, 10.63], [12.6, 10.36, 4.7], [11.53, 14.24, 3.4]], "Te": [[10.37, 6.48, 7.71], [2.66, 5.82, 12.71], [2.67, 9.43, 14.25], [4.13, 0.87, 4.11], [8.93, 3.09, 14.09], [2.4, 6.32, 4.78], [6.65, 8.34, 14.22], [6.19, 4.93, 3.04], [10.64, 1.13, 0.14], [6.35, 0.63, 7.85], [8.43, 3.79, 9.26], [4.66, 2.28, 0.3], [6.62, 1.27, 11.18], [4.66, 13.14, 2.47], [14.57, 8.12, 10.01], [14.63, 11.56, 12.32], [7.72, 13.74, 14.43], [0.15, 8.12, 7.29], [11.53, 0.16, 12.29], [3.77, 10.52, 10.51], [8.49, 10.37, 14.03], [1.11, 3.92, 11.06], [9.46, 6.72, 12.08], [14.64, 0.84, 13.84], [4.34, 6.14, 1.49], [3.73, 9.48, 6.6], [4.18, 12.99, 9.42]]}}, "density": {"method": "The volume that VASP's r²SCAN+rVV10 gave after the learned potential's quench.", "known_error": "It was about 4% under the measured density in 32 chalcogenide glasses and films.", "g_per_cm3": 4.76}, "thermal_conductivity": {"method": "Calculated by the harmonic theory of Allen and Feldman, in r²SCAN+rVV10 without spin, by our plane-wave PAW DFT code. That relaxed the cell's atoms again at its volume, to 0.003 eV/Å, and found its force constants by perturbation theory, at 300 eV and Γ. They were interpolated to 4×4×4 wavevectors, with the long-ranged forces of the Born charges. A mode's diffusivity sums its couplings to the others by the heat flux, and we gave that sum's delta function a Gaussian's standard deviation of 0.36 meV, which is four spacings of the lower half of the modes. The modes have Bose–Einstein statistics, and the structure is frozen at every temperature. Anharmonicity, the long free paths of sound waves, any electrons' heat and a film's interfaces are left out.", "known_error": "It usually reads low, and it failed its check on changes. For about 35 chalcogenide glasses and films at room temperature, it gave a median of about 0.75 of the measured value, and 0.6 to 1.15 for eight in ten. Most bulk selenides read about 0.7, as did Ge₂Sb₂Te₅, the best-measured film, while one laboratory's films and two Te-rich glasses mostly read high. It followed the changes among bulk Ge–Ga–Se glasses, but among like tellurides it did worse than assuming none. Other temperatures are unchecked, and many such glasses soften or crystallise below 600 K.", "at_300_k_w_per_m_k": 0.132, "along_x_y_and_z_at_300_k_w_per_m_k": [0.149, 0.135, 0.111], "by_temperature_w_per_m_k": {"100 K": 0.121, "150 K": 0.127, "200 K": 0.13, "250 K": 0.131, "300 K": 0.132, "400 K": 0.133, "500 K": 0.133, "600 K": 0.133}}, "dielectric_response": {"method": "Perturbation theory in r²SCAN+rVV10 by our DFT code, on one shifted k-point, with the ions' part from the harmonic modes at Γ. One soft mode can dominate that part in a cell.", "known_error": "These weren't checked against measurements, and defect levels in a quenched cell's gap can inflate them. In 99 chalcogenide cells the electronic constant was a median 6% above that of a method in VASP, and the static one 9%. In this cell, the program warned that the k-points may be too few for this response.", "electronic_dielectric_constant": 10.2, "static_dielectric_constant": 20.5, "mean_born_charges_e": {"As": 0.68, "Ge": 2.3, "Se": -1.39, "Te": -0.51}}, "run_times": ["r²SCAN+rVV10 relaxation, perturbation theory with a field and Allen–Feldman sums in our DFT code (100 atoms): 1,067 s on 16 vCPUs (AMD EPYC)."]}